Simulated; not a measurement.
{"formula": "Cr2S3", "space_group": "P2_1/m", "property": "refractive index and optical absorption", "method": {"name": "r²SCAN by independent particles, moved to HSE06's gap, without excitons, local fields, phonons or spin–orbit coupling", "program": "dft", "known_error": "We have no test on magnets, and in our tests on 54 other crystals with direct gaps over 1.2 eV, it missed the refractive index measured below the gap by 3% on average."}, "notes": ["In a magnet one shift for all transitions is crude, and those within an ion's own shell, which colour many such crystals, are missing.", "HSE06 can open a false gap in a magnetic chalcogenide, pnictide or intermetallic compound of V, Cr, Fe, Co or Ni that is really a metal, or make a real gap far too wide: in one of our tests three times the measured one.", "The onsets share the error of HSE06's gap. In our tests on 44 magnetic insulators of 3d metals, HSE06 missed the measured gap, mostly an edge of absorption, by 0.7 eV on average, and was usually too wide.", "The remaining notes are on the crystal's structure and ground state.", "r²SCAN can choose the wrong magnetic order, or give one to a crystal that really has none."], "caution": "Some of these results are doubtful; see the notes after them.", "structure": {"cell": {"a": 6.011, "b": 3.449, "c": 8.68, "beta": 102.9}, "sites": [["Cr", "2e", 0.1369, 0.25, 0.1595], ["Cr", "2e", 0.2728, 0.25, 0.5109], ["S", "2e", 0.5232, 0.25, 0.334], ["S", "2e", 0.7715, 0.25, 0.9963], ["S", "2e", 0.962, 0.25, 0.652]], "relaxed_in": "r²SCAN", "starting_structure": "a calculated one from the Alexandria database"}, "values": {"refractive_index_at_long_wavelengths": 3.09, "electronic_permittivity": 9.54, "refractive_index_at_589_nm": 3.89, "refractive_index_at_589_nm_by_polarisation": {"at 26° from a": 3.67, "along b": 3.86, "at 39° from c": 4.12}, "birefringence_at_long_wavelengths": 0.208, "birefringence_at_589_nm": 0.456, "abbe_number": null, "onset_of_direct_absorption_at_1_per_μm_eV": 2.11, "onset_above_band_gap_eV": 0.47, "onset_of_direct_absorption_at_10_per_μm_eV": 2.32, "direct_absorption_at_589_nm_per_μm": 0.71, "efficiency_of_an_ideal_solar_cell_0.5_μm_thick_by_direct_absorption_percent": 15.1}, "ground_state": {"method": "r²SCAN", "program": "dft", "energy_above_hull_meV_per_atom": 13, "magnetic_order": "antiferromagnetic"}, "notes_on_the_results": {"notes": ["Every transition is moved up by 0.86 eV, which makes the least direct gap 2.07 eV, as in HSE06. The band gap in HSE06 is 1.65 eV, and without phonons nothing is absorbed between the two.", "The transition across r²SCAN's least direct gap is forbidden or nearly so: its Kane energy 2|p|²/m is under 0.01 eV. The first transition at that point whose mean Kane energy is 1 eV or more lies 1.89 eV higher.", "The polarisations' onsets lie close together: their spread, from where one reaches 1 per μm to where all do, is 0.04 eV.", "Up to 9 eV, the mean ε₂, smoothed by 0.1 eV, has peaks of 11 at 2.9 eV and 11 at 4.8 eV.", "Light of 589 nm lies above the direct gap, so the index there is the real part of a complex one, which we haven't tested and which can change fast with the wavelength. The mean index rises by 0.4356 from 656 to 486 nm, for an Abbe number of 6.7, which doesn't count, since the crystal absorbs at or near those wavelengths.", "Sunlight (AM1.5G) offers 24.1 mA/cm² above the band gap of 1.65 eV, of which a film 500 nm thick on a mirror, with no reflection at its front, absorbs 12.3 by direct transitions. With only the radiative loss of a perfect absorber with that gap, a film's efficiency would be 15.1%. With so indirect a gap a real film also absorbs with a phonon's help, as silicon does, and could be far more efficient.", "The remaining notes are on the crystal's structure and ground state.", "The crystal lies 13 meV per atom above another structure of this formula, a measured one (COD 9007441) in space group R-3.", "Against the structure on which the magnetic orders were first compared, the lowest one's relaxation strains the crystal by up to 1.2% and shifts atoms by up to 0.08 Å.", "Without a U, the gap in r²SCAN of a compound with moments on an open d shell can be several times too narrow."]}, "run_times": {"this_property": ["HSE06 single point with band energies (20 atoms, 30 k-points, bands at 10 k-points, spin-polarised): 53 s on 16 vCPUs (Intel Xeon).", "r²SCAN single point with independent-particle optics (20 atoms, 108 k-points, 54-point k-mesh for the optics, 202 bands, k·p interpolation between the k-points, spin-polarised): 3.4 min on 16 vCPUs (Intel Xeon).", "r²SCAN single point with independent-particle optics (20 atoms, 108 k-points, 1 k-point for the optics, 68 empty bands, spin-polarised): 25 s on 16 vCPUs (AMD EPYC).", "Together these used 75 vCPU-minutes."]}}